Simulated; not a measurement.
{"formula": "BaCuSn2", "space_group": "Cmcm", "property": "relaxed structure and formation energy", "method": {"name": "r²SCAN", "program": "dft", "known_error": "On alloys and other crystals with few anions or none in our tests, it missed measured formation enthalpies by 0.05 eV per atom and volumes by 1.5% on average."}, "notes": ["A learned potential took the relaxation's first steps, and DFT finished it. No distortion of lower symmetry was looked for, except any that an order of spins or orbitals brings, so the crystal may be unstable against one.", "The values with spin–orbit coupling rest on a further run, with no atom moved. All the others leave it out.", "The hull is built from a list of measured and predicted phases of these elements, in the same method. Most of those were relaxed by a learned potential and then loosely by DFT, which in a few left the potential's cell as it was.", "In our tests the cohesive energies of 22 transition metals missed by 0.4 eV per atom on average, and a compound carries its elements' errors in proportion.", "The states at the Fermi level are averaged over about 0.1 eV.", "A label such as Sn1 counts that element's sites, in the structure's order.", "The formation energy is relative to bcc Ba, fcc Cu and grey Sn.", "Our list of phases has no other structure of this formula, so none was compared.", "r²SCAN puts grey tin, the reference for Sn, about 0.1 eV per atom too far below white tin, the metal (against the real difference in Mehl et al., arXiv:2010.07168). So a metal's formation energy can be about 0.1 eV too high for each Sn atom, as our fit to measured intermetallics also finds, with a wide scatter. That changes its energy above the hull only where elemental Sn is a competing phase."], "structure": {"cell": {"a": 4.833, "b": 19.423, "c": 4.673}, "sites": [["Ba", "4c", 0, 0.109, 0.25], ["Cu", "4c", 0, 0.3204, 0.25], ["Sn", "4c", 0, 0.4568, 0.25], ["Sn", "4c", 0, 0.7491, 0.25]], "relaxed_in": "r²SCAN", "before_relaxation": {"source": "a calculated one from the Materials Project", "space_group": "Cmcm", "cell": {"a": 4.858, "b": 19.431, "c": 4.674}, "sites": [["Ba", "4c", 0, 0.1085, 0.25], ["Cu", "4c", 0, 0.3203, 0.25], ["Sn", "4c", 0, 0.4568, 0.25], ["Sn", "4c", 0, 0.7491, 0.25]]}}, "values": {"formation_energy_eV_per_atom": -0.497, "energy_above_hull_meV_per_atom": 25, "cohesive_energy_eV_per_atom": 3.61, "band_gap_eV": 0.0, "states_at_fermi_level_per_eV_per_atom": 0.44, "unenhanced_sommerfeld_coefficient_mJ_per_K2_per_mol_of_atoms": 1.04, "density_g_per_cm3": 6.64, "volume_Å3_per_atom": 27.41, "magnetic_order": "none", "formation_energy_with_spin_orbit_eV_per_atom": -0.498, "band_gap_with_spin_orbit_eV": 0.0, "states_at_fermi_level_with_spin_orbit_per_eV_per_atom": 0.44, "dimensions_of_bonding": 3, "is_polar": false, "nearest_neighbours_Å": {"Cu–Sn": 2.65, "Ba–Sn": 3.6}, "neighbours": {"Ba": "10 Sn at 3.60 to 3.82 Å and 4 Cu at 3.63 Å", "Cu": "5 Sn (1 at 2.65, 2 at 2.70 and 2 at 2.79 Å) and 4 Ba at 3.63 Å", "Sn1": "1 Cu at 2.65 Å, 2 Sn at 2.88 Å and 6 Ba (4 at 3.60 and 2 at 3.82 Å)", "Sn2": "4 Cu (2 at 2.70 and 2 at 2.79 Å), 4 Sn at 3.36 Å and 4 Ba (2 at 3.61 and 2 at 3.64 Å) [distorted cuboctahedron]"}, "lowest_mixture_of_other_formulas": [{"formula": "BaSn2", "space_group": "P-3m1", "share_of_atoms": 0.75, "formation_energy_eV_per_atom": -0.696, "structure_is_from": "the Materials Project"}, {"formula": "Cu", "share_of_atoms": 0.25}], "energy_above_that_mixture_meV_per_atom": 25}, "notes_on_the_results": {"notes": ["The relaxed crystal is itself among the listed phases, one from the Materials Project, and the Materials Project or the COD lists a sample in its space group.", "No moments survive from a start with parallel spins."]}, "run_times": {"relaxation_and_ground_state": ["r²SCAN single point, 4 runs (8 atoms): from 8 s (144 k-points, light settings) to 42 s (144 k-points, spin-polarised, light settings) on 4 vCPUs, summing to 2.0 min.", "r²SCAN relaxation, 2 runs (8 atoms): 19 s (432 k-points, 4 steps) and 28 s (160 k-points, 5 steps) on 16 vCPUs.", "r²SCAN single point with band energies (8 atoms, 196 k-points, bands at 200 k-points): 9 s on 16 vCPUs (AMD EPYC).", "r²SCAN single point with density of states (8 atoms, 100 k-points, 800-point k-mesh for the density of states): 15 s on 16 vCPUs (Intel Xeon).", "r²SCAN+SOC single point with density of states (8 atoms, 100 k-points, 800-point k-mesh for the density of states): 1.7 min on 16 vCPUs (AMD EPYC).", "Together these used 55 vCPU-minutes."]}}